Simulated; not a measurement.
{"formula": "PbMnF4", "space_group": "C2/c", "property": "orbital make-up of the electronic states", "method": {"name": "r²SCAN+U (U = 1.7 eV on Mn), with Löwdin's projections of the states", "program": "our DFT code", "known_error": "In our tests on eleven compounds of Cr to Ni, VASP's U, which acts on other orbitals than our DFT code's, gave the d states 1 to 9 points more of the valence edge, in one made the lowest empty state another band's, and moved the d states' centre up by up to 0.4 eV and the anion's p down by up to 0.6 in the five where those were compared, while another choice of orbitals often changes a share by 10 to 60% of itself."}, "notes": ["Our DFT code projects the states on free atoms' orbitals, made orthogonal by Löwdin's method, and our own script averages over energy, so counts and shares are approximate.", "A shell's centre is the mean energy of the middle 80% of its filled states, over all its element's atoms, and its marks are the means around their 10% and 90% points. Its count includes its share of the bonds, so a formally empty shell has one too.", "What a shell has below the lowest energy that is counted, as in the 2s bands of N, O and F, is left out, so its count can be short.", "Energies are from the valence-band top, and states are counted down to −12 eV, or −17 for Pb 6s. A shell may have gaps between its marks, so its centre is a mean and needn't be a level. Weight in a distant band can pull a mark far out, and the centre too.", "The U lowers the filled states of the shell that it acts on and raises the empty ones, so these figures depend on its size.", "The shares of the highest filled and the lowest empty state are means over any states that are degenerate with them. Those within 0.3 eV can differ, since a flatter band nearby can outweigh that state.", "The rest of the states lies in shells that aren't named, such as most elements' outer s, or in no orbital, as between the atoms. Most metals' empty p shells aren't projected on, so their neighbours' counts and shares take in part of that weight.", "These states are calculated without spin–orbit coupling, which would split Pb 6p.", "The remaining notes are on the crystal's structure and ground state.", "In our tests on five chlorides and bromides, the gap in r²SCAN with a U was up to 1.5 eV too narrow. We have tested no fluoride, whose gap may be several eV too narrow.", "With spin–orbit coupling a gap in r²SCAN+U is usually too narrow, so it needn't be nearer the real one than the gap without.", "r²SCAN+U can choose the wrong magnetic order, or give one to a crystal that really has none."], "values": {"filled_shells": {"Pb 6s": {"electrons_per_atom": 1.9, "centre_eV": -5.93, "lower_mark_eV": -8.3, "upper_mark_eV": -2.0}, "Pb 6p": {"electrons_per_atom": 0.7, "centre_eV": -4.78, "lower_mark_eV": -5.9, "upper_mark_eV": -2.3}, "Mn 3d": {"electrons_per_atom": 5.1, "centre_eV": -1.71, "lower_mark_eV": -4.9, "upper_mark_eV": -0.2}, "F 2p": {"electrons_per_atom": 5.7, "centre_eV": -4.23, "lower_mark_eV": -5.7, "upper_mark_eV": -2.7}}, "shares_within_0.3_eV_of_the_valence_band_top_percent": {"Mn 3d": 69, "F 2p": 27, "Pb 6p": 1, "Pb 6s": 1, "the rest": 2}, "shares_within_0.3_eV_of_the_conduction_band_bottom_percent": {"Pb 6p": 68, "F 2p": 6, "Mn 3d": 2, "the rest": 24}, "shares_of_the_highest_filled_state_percent": {"Mn 3d": 66, "F 2p": 30, "Pb 6s": 2, "the rest": 2}, "shares_of_the_lowest_empty_state_percent": {"Pb 6p": 68, "F 2p": 3, "Mn 3d": 1, "the rest": 28}}, "structure": {"cell": {"a": 12.533, "b": 5.302, "c": 5.629, "beta": 110.56}, "sites": [["Pb", "4e", 0, 0.2336, 0.25], ["Mn", "4c", 0.25, 0.25, 0], ["F", "8f", 0.0962, 0.418, 0.9784], ["F", "8f", 0.1746, 0.0543, 0.6499]], "relaxed_in": "r²SCAN+U (U = 1.7 eV on Mn)", "starting_structure": "a calculated one from the Alexandria database"}, "ground_state": {"method": "r²SCAN+U", "program": "our DFT code", "energy_above_hull_meV_per_atom": 7, "magnetic_order": "antiferromagnetic"}, "run_times": {"this_property": ["Our DFT code, r²SCAN+U single point with density of states (24 atoms, 75 k-points, 550-point k-mesh for the density of states, spin-polarised): 3.2 min on 16 vCPUs (Intel Xeon)."]}}